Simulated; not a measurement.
{"formula": "Cs2GdYS4", "space_group": "P-3m1", "property": "magnetic ordering temperature, exchange couplings and magnons", "method": {"name": "r²SCAN+rVV10 fit to collinear orders' energies, with a classical Monte Carlo", "program": "The DFT code and UppASD 6.0.2", "known_error": "Our tests had too few crystals with such spins to give its error."}, "notes": ["These values belong to the calculated collinear order, which may well not be the real one, and another order would have others.", "The couplings are from the energies of collinear orders, with the relaxed crystal held. 14 runs were made, in cells of up to 32 atoms. The k-meshes have 12 to 36 points.", "The model leaves out anisotropy, which can hold a collinear order against a small gain.", "The Curie–Weiss temperature is much rougher than an ordering temperature, and can have the wrong sign where couplings compete.", "A coupling's neighbours are the number of such pairs that an atom of its first site has, on average.", "With the same couplings, quantum spins S would have mean-field and Curie–Weiss temperatures (S + 1)/S times as large as these classical ones.", "The model leaves out the spins' dipolar energy, which matters where they order at a few kelvin.", "The remaining notes are on the crystal's structure and ground state.", "The gap in r²SCAN+rVV10 is typically 20 to 30% too narrow, by our tests.", "r²SCAN+rVV10 can choose the wrong magnetic order, or give one to a crystal that really has none."], "caution": "Some of these results are doubtful; see the notes after them.", "values": {"neel_temperature_K": null, "mean_field_temperature_K": null, "curie_weiss_temperature_K": -12, "model_keeps_the_order": false, "magnon_bandwidth_meV": null, "mean_spins_with_what_they_induce_μB": {"Gd": 7.0}, "chief_couplings": [{"pair": "Gd–Gd", "distance_Å": 4.08, "neighbours": 6, "spins": "67% opposed", "J_meV": -0.5}]}, "structure": {"cell": {"a": 4.082, "c": 16.02}, "sites": [["Cs", "2d", "1/3", "2/3", 0.2508], ["Gd", "1a", 0, 0, 0], ["Y", "1b", 0, 0, 0.5], ["S", "2d", "1/3", "2/3", 0.5912], ["S", "2d", "1/3", "2/3", 0.907]], "relaxed_in": "r²SCAN+rVV10", "starting_structure": "a calculated one from the Open Quantum Materials Database"}, "ground_state": {"method": "r²SCAN+rVV10", "program": "dft", "energy_above_hull_meV_per_atom": 0, "magnetic_order": "antiferromagnetic"}, "notes_on_the_results": {"notes": ["They are fitted to E = −Σ J e·e over pairs of unit vectors, so a positive J favours parallel spins. There are 4 couplings, out to 16.0 Å, which take in those of longer bonds. Of the couplings, 3 are too small to tell from none, and taken as none. The fit misses the energies by 0.02 meV per spin, where those energies span 2.0 meV per spin. So large a misfit could hide weak couplings that matter, so the results are rough.", "All of one atom's couplings add up to: Gd +0.99 meV. In such a sum each counts as positive where it favours this order. In the model, parallel spins lie 2.0 meV per spin above this order, with the structure held.", "Cooled in UppASD, the model ends in a spiral or canted state, 0.25 meV per spin below this order. That gain is 33.3% of the cooled state's energy. In that state the Gd–Gd pairs at 4.08 Å that are parallel in this order have a mean cosine of −0.50, and the Gd–Gd pairs at 4.08 Å that are opposed in this order have a mean cosine of −0.50.", "In a classical Monte Carlo (UppASD) the cooled state orders at 1.8 K, against 5.8 K in mean field. Since that state isn't the collinear order that was calculated, neither of its temperatures is given as a value. In one direction its order has next to no stiffness, since its layers or chains are hardly coupled or since couplings cancel, and a lone layer or chain of such spins never quite orders. So the Monte Carlo's figure is only an estimate: the temperature at which the order spreads across the finite sample that was simulated, or across one of its layers. Whether and where the real crystal orders would depend on its anisotropy and on quantum fluctuations, which are left out."]}, "run_times": {"this_property": ["r²SCAN+rVV10 single point, 12 runs (spin-polarised): from 6 s (16 atoms, 24 k-points) to 37 s (32 atoms, 12 k-points) on 16 vCPUs (Intel Xeon), summing to 3.2 min.", "r²SCAN+rVV10 single point, 2 runs (16 atoms, 36 k-points, spin-polarised): 23 to 27 s each on 4 vCPUs (Intel Xeon).", "UppASD, classical Heisenberg Monte Carlo temperature scan with the model's ground state (2 spins and 6 couplings per cell, supercells of some thousands of spins): 53 s on 16 vCPUs (Intel Xeon).", "Together these used 69 vCPU-minutes."]}}